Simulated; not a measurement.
{"formula": "In2Te3", "space_group": "R-3m", "property": "Seebeck coefficient against doping and temperature", "of": {"carriers": "electrons"}, "method": {"name": "Boltzmann equation at a constant relaxation time, on r²SCAN's bands with spin–orbit coupling and without rVV10", "program": "The DFT code and BoltzTraP2 26.3.1", "known_error": "In our tests on six undoped semimetals at 300 K, it had the wrong sign in four, and missed the measured coefficients by 9 to 177 μV/K. In later tests with the DFT code on ScAs and WSi₂, whose bands overlap by over 1 eV, it had the right signs, and missed their small coefficients by up to 7 μV/K. Our only test on a doped crystal whose bands overlap by over 0.1 eV in r²SCAN was Cu₃SbSe₄, which is really a semiconductor, and there it missed measured coefficients by up to 340 μV/K. Our checks add no k-points between the lines that a note describes, so a value can occasionally be off by several times what they show, above all where many bands cross near an edge, as in a supercell."}, "notes": ["Each mass is that of one parabolic band with as many electrons and the same conductivity or Seebeck coefficient. Those are of the electrons alone, and count the undoped crystal's own among them.", "The values without an axis are for grains of all orientations side by side.", "While one sign of carrier conducts, the coefficient depends on how the relaxation time changes with energy, and not on its length. The second set of values has scattering in proportion to the density of states, which in doped crystals missed measurements by more, nearly always falling short, and sometimes had the wrong sign. Among undoped semimetals it had the measured sign in CoSi, NbP, NbAs, TaAs and ScAs, but on r²SCAN's bands not in Fe₂VAl.", "Doping only moves the Fermi level in the static crystal's bands, which is crude at 10²¹ per cm³. Phonon drag and polarons are left out, and whether the crystal can be so doped or so heated isn't calculated.", "The remaining notes are on the crystal's structure and ground state.", "A real form can lie above another if it is made at high pressure or temperature. DFT can also misrank two forms, as r²SCAN puts rutile above anatase, and hcp Co above bcc."], "caution": "Some of these results are doubtful; see the notes after them.", "structure": {"cell": {"a": 4.265, "c": 29.464}, "sites": [["In", "6c", 0, 0, 0.3998], ["Te", "3a", 0, 0, 0], ["Te", "6c", 0, 0, 0.2163]], "relaxed_in": "r²SCAN+rVV10", "starting_structure": "a calculated one from the Materials Project"}, "values": {"net_doping_per_cm3": [1e+18, 1e+19, 1e+20, 1e+21], "seebeck_coefficient_microvolt_per_K": {"300 K": [4, 4, 4, -1], "600 K": [5, 5, 4, -7], "900 K": [2, 2, 1, -12]}, "seebeck_coefficient_with_scattering_by_density_of_states_microvolt_per_K": {"300 K": [4, 4, 5, -16], "600 K": [-3, -3, -3, -26], "900 K": [-18, -18, -19, -33]}, "seebeck_coefficient_by_axis_microvolt_per_K": {"a": {"300 K": [-5, -5, -5, -17], "600 K": [-13, -13, -14, -31], "900 K": [-21, -21, -24, -41]}, "c": {"300 K": [13, 13, 14, 27], "600 K": [24, 24, 26, 37], "900 K": [30, 31, 32, 42]}}, "conductivity_over_relaxation_time_1e18_per_ohm_m_s": {"300 K": [120, 120, 120, 110], "600 K": [120, 120, 120, 120], "900 K": [120, 120, 120, 120]}, "conductivity_over_relaxation_time_by_axis_1e18_per_ohm_m_s": {"a": {"300 K": [89, 89, 90, 100], "600 K": [92, 92, 93, 110], "900 K": [97, 98, 99, 120]}, "c": {"300 K": [170, 170, 170, 120], "600 K": [170, 170, 160, 120], "900 K": [160, 160, 160, 130]}}, "undoped_seebeck_coefficient_microvolt_per_K": {"300 K": 4, "600 K": 5, "900 K": 2}, "undoped_seebeck_coefficient_with_scattering_by_density_of_states_microvolt_per_K": {"300 K": 4, "600 K": -3, "900 K": -18}, "undoped_seebeck_coefficient_by_axis_microvolt_per_K": {"a": {"300 K": -5, "600 K": -13, "900 K": -21}, "c": {"300 K": 13, "600 K": 24, "900 K": 30}}, "undoped_conductivity_over_relaxation_time_1e18_per_ohm_m_s": {"300 K": 120, "600 K": 120, "900 K": 120}, "undoped_conductivity_over_relaxation_time_by_axis_1e18_per_ohm_m_s": {"a": {"300 K": 89, "600 K": 92, "900 K": 97}, "c": {"300 K": 170, "600 K": 170, "900 K": 160}}, "undoped_carriers_of_each_sign_per_cm3": {"300 K": 7.6e+20, "600 K": 7.9e+20, "900 K": 8.5e+20}, "fermi_level_above_the_conduction_band_bottom_eV": {"300 K": [0.51, 0.51, 0.52, 0.64], "600 K": [0.51, 0.51, 0.52, 0.64], "900 K": [0.51, 0.52, 0.53, 0.65]}, "conductivity_mass_in_electron_masses": {"300 K": [0.28, 0.28, 0.28, 0.34], "600 K": [0.28, 0.29, 0.29, 0.35], "900 K": [0.3, 0.3, 0.31, 0.36]}, "seebeck_mass_in_electron_masses": {"300 K": [0.4, 0.4, 0.4, 0.57], "600 K": [0.44, 0.44, 0.45, 0.57], "900 K": [0.48, 0.48, 0.49, 0.57]}, "highest_power_factor_over_relaxation_time_1e10_W_per_m_K2_s": {"300 K": null, "600 K": 0.53, "900 K": 1.8}, "doping_at_that_power_factor_per_cm3": {"300 K": null, "600 K": 1e+21, "900 K": 1e+21}, "seebeck_coefficient_at_that_power_factor_microvolt_per_K": {"300 K": null, "600 K": -7, "900 K": -12}, "overlap_of_these_bands_eV": 0.68}, "ground_state": {"method": "r²SCAN+rVV10", "program": "dft", "energy_above_hull_meV_per_atom": 50, "magnetic_order": "none"}, "notes_on_the_results": {"notes": ["The undoped crystal's own electrons and holes change the coefficient by 10 μV/K or more up to 10²¹ per cm³ at 300 K, up to 10²¹ at 600 K and up to 10²¹ at 900 K, and the second set's often at heavier doping and lower temperature too. Those values, of which some even have their sign reversed, hang on the overlap, and on giving electrons and holes the same relaxation time. r²SCAN can close a real gap. HSE06 gives these bands no gap.", "The bands have an overlap of 0.68 eV, against an overlap of 0.67 eV without spin–orbit coupling. A narrow gap or an overlap can change much with the method, and these results with it.", "Within 0.3 eV of their bottom, the conduction bands have minima at a point near k = (0.47, 0.05, 0.51) (6 valleys). Here k is in the reciprocal axes of the conventional cell. Valleys with a barrier of under 15 meV between them count as one. Where two bands cross, the interpolation can make the crossing look like a valley.", "The sums count the calculated bands' states within 1.2 eV of the band edges, with BoltzTraP2's limit on the Fermi function's argument (fd._FD_XMAX) set to 60. For the second set, our script finds the mean squared velocity at each energy in bins of 0.005 meV, on up to eight randomly shifted k-meshes.", "BoltzTraP2 interpolated the bands from 4,205 k-points that symmetry leaves distinct, and misses further points near the edges by about 1 meV. The crystal's lattice planes lie up to 9.8 Å apart, so each k-point near a band edge was put on a line of 16 across the zone, at right angles to those planes. As a check, the sums were repeated with lines of half as many, and with a Fourier series that is smoother from one line to the next, and on a coarser mesh of the interpolated bands, each time with other random shifts. That changes the given tables of Seebeck coefficients and conductivities by 1% or less, with a coefficient's size taken as at least 86 μV/K and at most 500. Any that it changes by over 5%, or doesn't give, is null, as is an axis's coefficient wherever its conductivity is. So is any mass or power factor that rests on one, or itself changes by over 10%, or whose best doping isn't settled.", "If the real crystal has a gap, even HSE06 may leave it too narrow or closed, since the structure was relaxed without one, which can move the bonds that set it.", "The undoped values hang on the overlap, and the coefficient above all on the assumption that electrons and holes have the same relaxation time. At 600 and 900 K the two sets disagree even in its sign, so the bands alone don't settle it.", "The highest power factor is sought among the dopings of 10¹⁷ to 10²¹ per cm³ that give the coefficient the carriers' own sign, and leave the Fermi level within 0.5 eV of the overlap. At 600 and 900 K it is still rising at one of those limits. At 600 and 900 K its coefficient is under 100 μV/K in size, so the carriers' own conduction of heat would leave a poor thermoelectric.", "The remaining notes are on the crystal's structure and ground state.", "The crystal lies 50 meV per atom above another structure of this formula, one from our own calculations in space group Cc."]}, "run_times": {"this_property": ["r²SCAN single point, 2 runs (5 atoms): 6 s (64 k-points) and 12 s (722 k-points) on 4 vCPUs.", "r²SCAN single point with band energies, 3 runs (5 atoms, 392 k-points): from 9 s (bands at 11 k-points) to 17 s (bands at 180 k-points) on 4 vCPUs (AMD EPYC), summing to 36 s.", "r²SCAN single point with band energies (5 atoms, 392 k-points, bands at 543 k-points): 10 s on 16 vCPUs (AMD EPYC).", "r²SCAN+SOC single point with band energies, 4 runs (5 atoms, 432 k-points): from 10 s (bands at 42 k-points) to 27 s (bands at 272 k-points) on 16 vCPUs (AMD EPYC), summing to 85 s.", "r²SCAN+SOC single point with band energies, 14 runs (5 atoms, 432 k-points): from 2.7 min (bands at 244 k-points) to 6.2 min (bands at 245 k-points) on 4 vCPUs (Intel Xeon), summing to 53 min.", "BoltzTraP2, band interpolation and Boltzmann transport, 3 runs (5 atoms, 9 bands): from 3.9 min (2,988 irreducible k-points) to 6.5 min (4,205 irreducible k-points) on 16 vCPUs (AMD EPYC), summing to 17 min.", "BoltzTraP2, band interpolation and Boltzmann transport (5 atoms, 9 bands, 4,205 irreducible k-points): 3.5 min on 4 vCPUs (AMD EPYC).", "BoltzTraP2, band interpolation and search for valleys (5 atoms, 9 bands, 791 irreducible k-points): 40 s on 4 vCPUs (AMD EPYC).", "Together these used 8.8 vCPU-hours."]}}